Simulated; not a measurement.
{"formula": "Ni4Sn3Sb9", "space_group": "Cm", "property": "plasma frequency and Fermi velocity", "method": {"name": "r²SCAN", "program": "The DFT code and BoltzTraP2 26.3.1", "known_error": "In our tests on 28 metals, its plasma frequencies missed the measured ones by 13% in the median and were mostly too high, most of all in the magnets Fe and FeSn, at 1.7 and 2.6 times the measured."}, "notes": ["BoltzTraP2 interpolated the bands from 1062 irreducible k-points. The sums over the Fermi surface are at 300 K, without spin–orbit coupling. The plasma frequency is Drude's, unscreened. All electrons are taken to have one mean free path λ, which isn't calculated. Correlations that make electrons heavier are left out.", "The remaining notes are on the crystal's structure and ground state.", "r²SCAN puts grey tin, the reference for Sn, about 0.1 eV per atom too far below white tin, the metal (against the real difference in Mehl et al., arXiv:2010.07168). So a metal's formation energy can be about 0.1 eV too high for each Sn atom, as our fit to measured intermetallics also finds, with a wide scatter. That changes its energy above the hull only where elemental Sn is a competing phase."], "structure": {"cell": {"a": 12.875, "b": 9.233, "c": 9.091, "beta": 134.96}, "sites": [["Ni", "4b", 0, 0.2469, 0], ["Ni", "4b", 0.0024, 0.2503, 0.5054], ["Sn", "2a", 0.5858, 0, 0.1772], ["Sn", "2a", 0.5839, 0, 0.4915], ["Sn", "2a", 0.9148, 0, 0.5074], ["Sb", "2a", 0.9115, 0, 0.8187], ["Sb", "4b", 0.0938, 0.3369, 0.8455], ["Sb", "4b", 0.2505, 0.1582, 0.6695], ["Sb", "4b", 0.252, 0.1594, 0.3381], ["Sb", "4b", 0.4115, 0.3355, 0.1646]], "relaxed_in": "r²SCAN", "starting_structure": "a calculated one from the Materials Project"}, "values": {"plasma_frequency_eV": 2.38, "rms_fermi_velocity_1e5_m_per_s": 4.06, "resistivity_times_mean_free_path_1e-16_ohm_m2": 38.4, "lowest_plasma_frequency_eV": 1.96, "highest_plasma_frequency_eV": 2.66, "resistivity_times_mean_free_path_along_best_axis_1e-16_ohm_m2": 31.4, "resistivity_times_mean_free_path_along_worst_axis_1e-16_ohm_m2": 52.8}, "ground_state": {"method": "r²SCAN", "program": "dft", "energy_above_hull_meV_per_atom": 18, "magnetic_order": "none"}, "notes_on_the_results": {"notes": ["The plasma frequency is 2.66 eV normal to the bc plane, 2.47 along c and 1.96 along b, with a root mean square of 2.38. On their own k-mesh, these sums have 0.31 states per eV and atom at the Fermi level.", "The resistivity times λ is 31.4 × 10⁻¹⁶ Ω m² at 5° from the normal to the bc plane, 36.7 at 5° from c and 52.8 along b, with a harmonic mean of 38.4."]}, "run_times": {"this_property": ["r²SCAN single point with band energies, 8 runs (16 atoms, 108 k-points): from 20 s (bands at 57 k-points) to 2.5 min (bands at 320 k-points) on 16 vCPUs, summing to 13 min.", "BoltzTraP2, band interpolation and Boltzmann transport, 4 runs (16 atoms, 8 bands): from 3 s (57 irreducible k-points) to 6 s (1,062 irreducible k-points) on 4 vCPUs (AMD EPYC), summing to 17 s.", "Together these used 3.4 vCPU-hours."]}}